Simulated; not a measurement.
{"formula": "Li2RhF6", "space_group": "P4_2/mnm", "property": "Raman spectrum", "method": {"name": "harmonic modes at Γ, from force constants by displacements in r²SCAN", "program": "The DFT code, with our own scripts for the modes and their symmetries", "known_error": "In our tests on 11 magnets with a gap, ten of them with a U, half of 62 measured Raman lines were met within 1.2%, and nine in ten within 3.8%; none of those crystals had an imaginary mode at Γ."}, "notes": ["Only a few kinds of bond are examined in naming a mode's motion, so it may also stretch others.", "Scattering by magnons is left out.", "A negative frequency is an imaginary one.", "The remaining notes are on the crystal's structure and ground state.", "r²SCAN can choose the wrong magnetic order, or give one to a crystal that really has none."], "caution": "Some of these results are doubtful; see the notes after them.", "values": {"lines_allowed_by_symmetry": 16, "strongest_line_cm-1": null, "strongest_line_percent_of_area": null, "strongest_line_efficiency_1e-9_per_cm_per_sr": null, "total_efficiency_1e-9_per_cm_per_sr": null, "lines": [{"frequency_cm-1": -516, "symmetry": "Eg", "kinetic_energy_and_motion": "F 84%, Li 16%; stretches Rh–F antisymmetrically"}, {"frequency_cm-1": 58, "symmetry": "B1g", "kinetic_energy_and_motion": "F 100%; turns RhF₆ groups"}, {"frequency_cm-1": 148, "symmetry": "Eg", "kinetic_energy_and_motion": "F 89%; turns RhF₆ groups"}, {"frequency_cm-1": 173, "symmetry": "Eg", "kinetic_energy_and_motion": "F 88%; turns RhF₆ groups"}, {"frequency_cm-1": 247, "symmetry": "B1g", "kinetic_energy_and_motion": "F 100%; bends RhF₆ groups"}, {"frequency_cm-1": 251, "symmetry": "Eg", "kinetic_energy_and_motion": "F 98%; bends RhF₆ groups"}, {"frequency_cm-1": 282, "symmetry": "B2g", "kinetic_energy_and_motion": "F 90%; bends RhF₆ groups"}, {"frequency_cm-1": 290, "symmetry": "A1g", "kinetic_energy_and_motion": "F 100%; bends RhF₆ groups"}, {"frequency_cm-1": 297, "symmetry": "Eg", "kinetic_energy_and_motion": "Li 75%, F 25%"}, {"frequency_cm-1": 361, "symmetry": "Eg", "kinetic_energy_and_motion": "Li 83%, F 17%"}, {"frequency_cm-1": 394, "symmetry": "A1g", "kinetic_energy_and_motion": "Li 98%"}, {"frequency_cm-1": 470, "symmetry": "B2g", "kinetic_energy_and_motion": "Li 74%, F 26%"}, {"frequency_cm-1": 545, "symmetry": "A1g", "kinetic_energy_and_motion": "F 99%; stretches Rh–F antisymmetrically"}, {"frequency_cm-1": 556, "symmetry": "B2g", "kinetic_energy_and_motion": "F 85%, Li 15%; stretches Rh–F antisymmetrically"}, {"frequency_cm-1": 590, "symmetry": "B2g", "kinetic_energy_and_motion": "F 99%; stretches Rh–F symmetrically"}, {"frequency_cm-1": 595, "symmetry": "A1g", "kinetic_energy_and_motion": "F 100%; stretches Rh–F symmetrically"}], "optical_modes_by_where_symmetry_allows_them": {"Raman": "4A1g + 2B1g + 4B2g + 6Eg", "infrared": "4A2u + 8Eu", "neither Raman nor infrared": "A1u + 2A2g + 5B1u + B2u"}}, "structure": {"cell": {"a": 4.609, "c": 9.041}, "sites": [["Li", "4e", 0, 0, 0.3335], ["Rh", "2a", 0, 0, 0], ["F", "4f", 0.2917, 0.2917, 0], ["F", "8j", 0.3042, 0.3042, 0.3401]], "relaxed_in": "r²SCAN", "starting_structure": "a measured one from the Crystallography Open Database"}, "ground_state": {"method": "r²SCAN", "program": "dft", "energy_above_hull_meV_per_atom": 0, "magnetic_order": "ferromagnetic", "kind_of_order_is_decided_in_this_method": false}, "notes_on_the_results": {"notes": ["In frozen waves, with the same functional and other k-points, the mode nearest to the one at 516i cm⁻¹ lies at 483i, so that frequency is doubtful.", "In frozen waves, with the same functional and other k-points, the mode nearest to the one at 470 cm⁻¹ lies at 429, so that frequency is doubtful.", "The lines' areas aren't calculated. The DFT code gives a magnet's only in a GGA, and in PBEsol without a U this one has no gap, or almost none.", "An imaginary frequency means that in r²SCAN the crystal would distort along that vibration. Moving the atoms along the vibration at 516i cm⁻¹ would lower the space group to P2_1/c or C2/m, or further, depending on how its components are combined.", "Its harmonic spectrum, by frozen waves, has a mode of 483i cm⁻¹ at Γ, so the crystal may distort at 0 K, and all of this is for the undistorted structure. In a magnet with a gap, an imaginary mode of over half the spectrum's highest frequency may mean that the electrons' calculated state is itself unstable, or nearly so, to another order of charges or orbitals. Its size may then be far off, and it needn't show that the real crystal distorts.", "The remaining notes are on the crystal's structure and ground state.", "The magnetic order is undecided, since the lowest states are too close to rank with confidence.", "The gap depends on the order: in r²SCAN and on the same k-points, another state, with opposed spins and no net moment, has a gap that is 0.16 eV wider.", "Without a U, the gap in r²SCAN of a compound with moments on an open d shell can be several times too narrow.", "The ground state leaves out spin–orbit coupling, which is strong on Rh, and can change or remove the moments, and with them the order and any gap."]}, "run_times": {"this_property": ["r²SCAN finite-difference Γ-point phonons with their ground state (18 atoms, 192 k-points, spin-polarised): 3.1 min on 16 vCPUs (AMD EPYC).", "PBEsol single point (18 atoms, 75 k-points, spin-polarised): 6 s on 4 vCPUs (Intel Xeon).", "Together these used 50 vCPU-minutes."]}}